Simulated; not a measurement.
{"formula": "MgZr4Pd", "space_group": "P4/mmm", "property": "electric field gradients and quadrupole couplings", "method": {"name": "r²SCAN", "program": "our DFT code", "known_error": "In our tests on 74 crystals, 83 quadrupole couplings of various elements lay typically 10% from the measured ones, and within 25% four times in five, though small ones can be far off."}, "notes": ["The gradients are for atoms at rest. Vzz is the tensor's principal value of largest size. A coupling is the size of eQVzz/h, for the isotope's tabulated quadrupole moment Q (Stone, IAEA, INDC(NDS)-0833, 2021). A site's number counts its element's sites in the structure's order.", "The gradient at Pd is what is left of large parts that cancel. In our repeats of gradients over 0.3 × 10²¹ V/m² that passed our other checks, our DFT code's and VASP's sizes differed by over a quarter at 3 of 36 sites of Pd and 12 of 55 of Pt."], "caution": "Some of these results are doubtful; see the notes after them.", "values": {"sites": {"Mg": {"Vzz_1e21_V_per_m2": -0.16, "asymmetry": 0.0, "Vzz_axis": "along c", "isotope": "25Mg", "quadrupole_coupling_size_MHz": 0.774, "highest_NQR_line_MHz": 0.232}, "Zr1": {"Vzz_1e21_V_per_m2": 1.35, "asymmetry": 0.0, "isotope": "91Zr", "quadrupole_coupling_size_MHz": 5.74, "highest_NQR_line_MHz": 1.72}, "Zr2": {"Vzz_1e21_V_per_m2": 3.62, "asymmetry": 0.0, "isotope": "91Zr", "quadrupole_coupling_size_MHz": 15.4, "highest_NQR_line_MHz": 4.62}, "Pd": {"Vzz_1e21_V_per_m2": -7.3, "asymmetry": 0.0, "isotope": "105Pd", "quadrupole_coupling_size_MHz": 116, "highest_NQR_line_MHz": 34.9}}}, "structure": {"cell": {"a": 3.304, "c": 11.851}, "sites": [["Mg", "1a", 0, 0, 0], ["Zr", "2g", 0, 0, 0.3543], ["Zr", "2h", 0.5, 0.5, 0.1798], ["Pd", "1d", 0.5, 0.5, 0.5]], "relaxed_in": "r²SCAN", "starting_structure": "a calculated one from the Alexandria database"}, "ground_state": {"method": "r²SCAN", "program": "our DFT code", "energy_above_hull_meV_per_atom": 24, "magnetic_order": "none"}, "notes_on_the_results": {"notes": ["At Zr1, Zr2 and Pd, a coarser mesh of k-points may change the gradient by up to a quarter, or by 0.04 × 10²¹ V/m² where it is small."]}, "run_times": {"this_property": ["Our DFT code, r²SCAN single point with electric field gradients (6 atoms, 3,240 k-points): 6 s on 16 vCPUs (AMD EPYC).", "Our DFT code, r²SCAN single point with electric field gradients (6 atoms, 1,452 k-points): 11 s on 4 vCPUs (AMD EPYC).", "Together these used 2.3 vCPU-minutes."]}}